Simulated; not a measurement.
{"formula": "ScAl2CON", "space_group": "R-3m", "property": "Seebeck coefficient against doping and temperature", "of": {"carriers": "electrons"}, "method": {"name": "Boltzmann equation at a constant relaxation time, on r²SCAN's bands with spin–orbit coupling", "program": "The DFT code and BoltzTraP2 26.3.1", "known_error": "In our tests on 18 doped crystals with gaps under 1 eV in r²SCAN, it missed 76 measured coefficients by 24 μV/K in the median, and nine in ten by under 100. Our checks add no k-points between the lines that a note describes, so a value can occasionally be off by several times what they show, above all where many bands cross near an edge, as in a supercell."}, "notes": ["The undoped values hang on the gap, and the coefficient above all on the assumption that electrons and holes have the same relaxation time. At 300 K they hold only for a perfect crystal, since a real one's defects can outnumber so few carriers.", "Each mass is that of one parabolic band with as many electrons and the same conductivity or Seebeck coefficient. Those are of the electrons alone, and count the undoped crystal's own among them.", "While one sign of carrier conducts, the coefficient depends on how the relaxation time changes with energy, and not on its length. The second set of values has scattering in proportion to the density of states, which in doped crystals missed measurements by more, nearly always falling short, and sometimes had the wrong sign.", "Doping only moves the Fermi level in the static crystal's bands, which is crude at 10²¹ per cm³. Phonon drag and polarons are left out, and whether the crystal can be so doped or so heated isn't calculated."], "caution": "Some of these results are doubtful; see the notes after them.", "values": {"net_doping_per_cm3": [1e+18, 1e+19, 1e+20, 1e+21], "seebeck_coefficient_microvolt_per_K": {"300 K": [-627, -431, -240, -89], "600 K": [172, -261, -336, -165], "900 K": [148, 99, -266, -210]}, "seebeck_coefficient_with_scattering_by_density_of_states_microvolt_per_K": {"300 K": [-560, -370, -182, -63], "600 K": [411, 196, -262, -122], "900 K": [304, 305, 105, -157]}, "seebeck_coefficient_by_axis_microvolt_per_K": {"a": {"300 K": [-637, -441, -250, -95], "600 K": [187, -252, -344, -170], "900 K": [153, 105, -266, -213]}, "c": {"300 K": [-570, -372, -173, 21], "600 K": [-512, -423, -232, -30], "900 K": [-396, -379, -267, -70]}}, "conductivity_over_relaxation_time_1e18_per_ohm_m_s": {"300 K": [0.017, 0.17, 1.6, 12], "600 K": [0.19, 0.2, 1.3, 12], "900 K": [1.3, 1.2, 1.5, 12]}, "conductivity_over_relaxation_time_by_axis_1e18_per_ohm_m_s": {"a": {"300 K": [0.022, 0.22, 2.1, 18], "600 K": [0.28, 0.28, 1.9, 18], "900 K": [1.9, 1.8, 2.2, 18]}, "c": {"300 K": [0.0076, 0.075, 0.65, 1.7], "600 K": [0.012, 0.034, 0.28, 1.3], "900 K": [0.038, 0.046, 0.16, 0.9]}}, "undoped_seebeck_coefficient_microvolt_per_K": {"300 K": 363, "600 K": 221, "900 K": 152}, "undoped_seebeck_coefficient_with_scattering_by_density_of_states_microvolt_per_K": {"300 K": 689, "600 K": 415, "900 K": 303}, "undoped_seebeck_coefficient_by_axis_microvolt_per_K": {"a": {"300 K": 415, "600 K": 234, "900 K": 158}, "c": {"300 K": -908, "600 K": -524, "900 K": -398}}, "undoped_conductivity_over_relaxation_time_1e18_per_ohm_m_s": {"300 K": 0.0013, "600 K": 0.2, "900 K": 1.3}, "undoped_conductivity_over_relaxation_time_by_axis_1e18_per_ohm_m_s": {"a": {"300 K": 0.0018, "600 K": 0.3, "900 K": 1.9}, "c": {"300 K": 0.00015, "600 K": 0.01, "900 K": 0.037}}, "undoped_carriers_of_each_sign_per_cm3": {"300 K": 2e+16, "600 K": 3.4e+18, "900 K": 2.3e+19}, "fermi_level_above_the_conduction_band_bottom_eV": {"300 K": [-0.13, -0.07, 0.0, 0.1], "600 K": [-0.25, -0.19, -0.08, 0.07], "900 K": [-0.28, -0.27, -0.16, 0.04]}, "conductivity_mass_in_electron_masses": {"300 K": [1.6, 1.6, 1.7, 2.3], "600 K": [2.1, 2.1, 2.1, 2.3], "900 K": [2.2, 2.2, 2.3, 2.4]}, "seebeck_mass_in_electron_masses": {"300 K": [2.9, 2.9, 2.9, 3.2], "600 K": [3.2, 3.2, 3.2, 3.5], "900 K": [3.4, 3.4, 3.4, 3.5]}, "highest_power_factor_over_relaxation_time_1e10_W_per_m_K2_s": {"300 K": 11, "600 K": 33, "900 K": 53}, "doping_at_that_power_factor_per_cm3": {"300 K": 3e+20, "600 K": 1e+21, "900 K": 1e+21}, "seebeck_coefficient_at_that_power_factor_microvolt_per_K": {"300 K": -153, "600 K": -165, "900 K": -210}, "gap_of_these_bands_eV": 0.43}, "structure": {"cell": {"a": 3.226, "c": 44.404}, "sites": [["Sc", "3a", 0, 0, 0], ["Sc", "3b", 0, 0, 0.5], ["Al", "6c", 0, 0, 0.1172], ["Al", "6c", 0, 0, 0.2686], ["C", "6c", 0, 0, 0.1996], ["O", "6c", 0, 0, 0.3104], ["N", "6c", 0, 0, 0.0734]], "relaxed_in": "r²SCAN", "starting_structure": "a calculated one from the Materials Cloud three-dimensional crystals database, as copied in the data set Massive Atomic Diversity"}, "ground_state": {"method": "r²SCAN", "program": "dft", "energy_above_hull_meV_per_atom": 24, "magnetic_order": "none"}, "notes_on_the_results": {"notes": ["The undoped crystal's own electrons and holes change the coefficient by 10 μV/K or more up to 10¹⁹ per cm³ at 600 K and up to 10²⁰ at 900 K, and the second set's often at heavier doping and lower temperature too. Those values, of which some even have their sign reversed, hang on the gap, and on giving electrons and holes the same relaxation time. r²SCAN usually makes a gap too narrow. HSE06 gives these bands a gap of 1.08 eV.", "The bands have a gap of 0.43 eV, against a gap of 0.43 eV without spin–orbit coupling.", "The sums count the calculated bands' states within 1.2 eV of the band edges, with BoltzTraP2's limit on the Fermi function's argument (fd._FD_XMAX) set to 60. For the second set, our script finds the mean squared velocity at each energy in bins of 0.005 meV, on up to eight randomly shifted k-meshes.", "BoltzTraP2 interpolated the bands from 1,744 k-points that symmetry leaves distinct, and misses further points near the edges by about 1 meV. The crystal's lattice planes lie up to 14.8 Å apart, so each k-point near a band edge was put on a line of 16 across the zone, at right angles to those planes. As a check, the sums were repeated with lines of half as many, and with a Fourier series that is smoother from one line to the next, each time with other random shifts. That changes the given tables of Seebeck coefficients and conductivities by 1% or less, with a coefficient's size taken as at least 86 μV/K and at most 500.", "The values without an axis are for grains of all orientations side by side. It can conduct under 5% as well along c as it does at best, so the coefficient there is of little use, and a few carriers of the other sign can set it.", "The highest power factor is sought among the dopings of 10¹⁷ to 10²¹ per cm³ that give the coefficient the carriers' own sign, and leave the Fermi level within 0.5 eV of the gap. At 600 and 900 K it is still rising at one of those limits.", "The remaining notes are on the crystal's structure and ground state.", "In r²SCAN, a gap as narrow as this crystal's is often half the real one, or less."]}, "run_times": {"this_property": ["r²SCAN+SOC single point with band energies, 9 runs (12 atoms, 169 k-points): from 6 s (bands at 40 k-points) to 99 s (bands at 248 k-points) on 16 vCPUs, summing to 5.3 min.", "BoltzTraP2, band interpolation and Boltzmann transport, 3 runs (12 atoms, 7 bands): from 11 s (880 irreducible k-points) to 52 s (1,744 irreducible k-points) on 4 vCPUs (AMD EPYC), summing to 1.8 min.", "Together these used 92 vCPU-minutes."]}}